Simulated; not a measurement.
{"formula": "C10H8O4", "space_group": "C2/c", "property": "band gap", "method": {"name": "HSE06, without phonons or spin–orbit coupling, but for the values that name the coupling", "program": "dft", "known_error": "In our tests on crystals of molecules or rare-gas atoms, HSE06's gap was 2 to 4.6 eV narrower than our G₀W₀'s and 3.8 narrower than one measured band gap, though 0.3 above one edge of absorption."}, "notes": ["HSE06's band edges were sought on its k-mesh, at points where the ground state's bands lie at or near their edges, and where its own levels pointed to a narrower gap. So a place that symmetry doesn't fix is usually taken from those bands, and is only rough.", "Coordinates of k are in the reciprocal axes of the conventional cell."], "caution": "The crystal's structure or ground state is in some doubt; see the notes after the results.", "structure": {"cell": {"a": 11.624, "b": 8.222, "c": 9.711, "beta": 126.38}, "sites": [["C", "8f", 0.0147, 0.1662, 0.337], ["C", "8f", 0.062, 0.3139, 0.1551], ["C", "8f", 0.0831, 0.4212, 0.2981], ["C", "8f", 0.1001, 0.3111, 0.4381], ["C", "8f", 0.1425, 0.2944, 0.0854], ["H", "8f", 0.0193, 0.0553, 0.3997], ["H", "8f", 0.1414, 0.4652, 0.831], ["H", "8f", 0.1814, 0.3118, 0.5748], ["H", "8f", 0.1792, 0.1634, 0.8757], ["O", "8f", 0.0966, 0.2128, 0.9554], ["O", "8f", 0.2316, 0.1334, 0.8257]], "relaxed_in": "r²SCAN+rVV10", "starting_structure": "a measured one from the Crystallography Open Database"}, "values": {"band_gap_eV": 5.63, "gap_type": "indirect", "valence_top_at": "Γ", "conduction_bottom_at": "near k = (0.39, 0, −0.54)", "least_direct_gap_eV": 5.69, "least_direct_gap_at": "near k = (0.38, 0.17, −0.42)", "band_gap_with_spin_orbit_eV": 5.63}, "ground_state": {"method": "r²SCAN+rVV10", "program": "dft", "energy_above_hull_meV_per_atom": 331, "band_gap_eV": 4.56, "magnetic_order": "none"}, "notes_on_the_results": {"notes": ["Spin–orbit coupling doesn't change the gap in r²SCAN on this structure, and so is taken not to change HSE06's.", "The remaining notes are on the crystal's structure and ground state.", "Its volume ends 8% smaller than in the measured structure from which it began. The calculation leaves out thermal and zero-point expansion.", "Another structure of this formula, one from the Materials Project in space group P-1, whose strongest bonds, judged by their lengths, form chains, lies 108 meV per atom below the crystal."]}, "run_times": {"this_property": ["HSE06 single point with band energies (44 atoms, 16 k-points, bands at 6 k-points): 28 s on 16 vCPUs (Intel Xeon).", "r²SCAN single point, 2 runs (44 atoms): 6 s (36 k-points) and 12 s (120 k-points) on 16 vCPUs (Intel Xeon).", "r²SCAN single point with band energies, 3 runs (44 atoms, 36 k-points): from 12 s (bands at 54 k-points) to 18 s (bands at 77 k-points) on 16 vCPUs (Intel Xeon), summing to 46 s.", "r²SCAN+SOC single point with band energies (44 atoms, 36 k-points, with a search for the band edges over many further k-points): 35 s on 16 vCPUs (Intel Xeon).", "Together these used 34 vCPU-minutes.", "Of these, the runs added for a study of the band edges with spin–orbit coupling (methods run: r²SCAN, r²SCAN+SOC) used 26 vCPU-minutes.", "A calculation may also rest on runs that weren't added for it."]}}